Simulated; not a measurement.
{"formula": "Ca4RhAg", "space_group": "C2/c", "property": "surface energy and work function", "of": {"face": "(1 1 -1)", "terminations": ["Ca, with Ca at 0.15 Å beneath it as cut", "Ca, with Rh at 0.29 Å beneath it as cut"]}, "method": {"name": "r²SCAN on a slab", "program": "dft", "known_error": "In our r²SCAN tests, work functions were 0.2 eV too low on average and up to 0.7 (37 faces of 16 crystals), and five elements' mean surface energies within 21% of measurement; compounds' are untested."}, "notes": ["The surface stress is rough: in our test on one face of a metal, it went from 0.8 to 1.9 N/m with the mesh and the thickness.", "The cut breaks 18.1 Ca–Ca (3.46 to 3.82 Å), 6.6 Ca–Rh (2.89 to 2.99 Å), 3.3 Ca–Ag (3.11 to 3.29 Å) and 1.6 Rh–Rh (3.23 Å) bonds per nm², for the two new faces together.", "The slab's two sides differ, so its energy and stress are their means, and any pair of numbers is in the order of the terminations.", "The slab is bare and stoichiometric. A learned potential (PET-OMat) chose its cut and starting positions, from which r²SCAN relaxed it, with its middle held. A reconstruction may have been missed, and no other thickness was tried."], "structure": {"cell": {"a": 9.346, "b": 13.703, "c": 6.463, "beta": 122.2}, "sites": [["Ca", "8f", 0.1176, 0.1711, 0.0898], ["Ca", "8f", 0.2111, 0.4386, 0.2854], ["Rh", "4e", 0, 0.0008, 0.25], ["Ag", "4e", 0, 0.6369, 0.25]], "relaxed_in": "r²SCAN", "starting_structure": "a calculated one from the Alexandria database", "slab": {"atoms": 24, "thickness_A": 11.5, "surface_cell": {"a": 8.05, "b": 8.29, "gamma": 114.4}}}, "values": {"mean_surface_energy_J_per_m2": 0.65, "work_function_eV": [2.62, 2.76], "mean_tensile_surface_stress_averaged_over_directions_N_per_m": 0.5, "outer_atoms_move_out_from_slab_middle_A": [{"Ca": 0.11}, {"Ca": -0.08}]}, "ground_state": {"method": "r²SCAN", "program": "dft", "energy_above_hull_meV_per_atom": 0, "magnetic_order": "none"}, "notes_on_the_results": {"notes": ["Another cut of this face gives 0.68 J/m²."]}, "run_times": {"this_property": ["The learned potential PET-OMat, first guess at the structure, which DFT may not use (12 atoms): 9 s on 4 vCPUs (AMD EPYC).", "The learned potential PET-OMat, screening and relaxations of candidate slabs, 3 runs (at most 112 atoms): from 47 s (1 face) to 3.5 min (14 faces) on 16 vCPUs, summing to 5.6 min.", "r²SCAN relaxation in a fixed cell, 4 runs (24 atoms, cell with vacuum): from 32 s (30 k-points, 5 steps) to 62 s (25 k-points, 5 steps) on 16 vCPUs (AMD EPYC), summing to 3.0 min.", "r²SCAN single point, 7 runs: from 28 s (24 atoms, 63 k-points, cell with vacuum) to 79 s (24 atoms, 49 k-points, cell with vacuum) on 16 vCPUs, summing to 5.7 min.", "Together these used 3.8 vCPU-hours.", "These runs were for 4 cuts of its faces together."]}}